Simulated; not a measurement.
{"formula": "Si3N4", "space_group": "P6_3/m", "property": "core-level binding energy in X-ray photoemission", "of": {"line": "Si 2p3/2"}, "method": {"name": "HSE06 without the valence electrons' spin–orbit coupling, with a core electron taken out of one atom in a supercell of 126 atoms, and the valence electrons relaxed (ΔSCF)", "program": "dft", "known_error": "In our tests without moments, this calculation in HSE06 missed 25 measured lines of B to Ti by 0.45 eV on average, mostly on the low side."}, "notes": ["The hole leaves the supercell charged. The DFT code adds 0.45 eV for its periodic images, with the electrons' permittivity of 4.0 to 4.1 that it gives in r²SCAN.", "Counted from the valence band's top, an energy tells as much of that top as of the atom's charge, and a spectrum that is counted from the Fermi level would lie higher.", "The energies are the calculation's own, with no measured line to set their scale. In the supercell, the DFT code's search for a lower state of the electrons was off. Satellites, vibrations and surfaces are left out.", "The remaining notes are on the crystal's structure and ground state.", "The gap in r²SCAN is typically 20 to 30% too narrow, by our tests."], "structure": {"cell": {"a": 7.606, "c": 2.906}, "sites": [["Si", "6h", 0.1755, 0.4061, 0.25], ["N", "2c", "1/3", "2/3", 0.25], ["N", "6h", 0.3303, 0.2991, 0.25]], "relaxed_in": "r²SCAN", "starting_structure": "a measured one from the Crystallography Open Database"}, "values": {"binding_energy_from_the_valence_band_top_eV": 99.75, "counted_from": "the valence band's top"}, "ground_state": {"method": "r²SCAN", "program": "dft", "energy_above_hull_meV_per_atom": 0, "magnetic_order": "none"}, "notes_on_the_results": {"notes": ["The same calculation in plain r²SCAN gives 102.08 eV. Part of that difference is the core's own, and alike in all of the element's crystals."]}, "run_times": {"this_property": ["HSE06 single point (14 atoms, 72 k-points): 22 s on 16 vCPUs (Intel Xeon).", "r²SCAN DFPT permittivity and Born charges with their ground state (14 atoms, 72 k-points, 72-point k-mesh for the density and further k-points of its own for the field's response): 10 s on 16 vCPUs (AMD EPYC).", "pydefect, image-charge correction: 2 s on 4 vCPUs (AMD EPYC).", "HSE06 ΔSCF core-level binding energy from a ground state and a spin-polarised core-hole run (126 atoms, 2×2×2 k-mesh): 57 min on 32 vCPUs (Intel Xeon).", "r²SCAN single point (14 atoms, 72 k-points): 7 s on 4 vCPUs (AMD EPYC).", "r²SCAN ΔSCF core-level binding energy from a ground state and a spin-polarised core-hole run (126 atoms, 2×2×2 k-mesh): 2.2 min on 16 vCPUs (AMD EPYC).", "Together these used 31 vCPU-hours."]}}